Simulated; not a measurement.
{"material": "amorphous SiO₂/largely crystalline HfO₂ with an oxide layer of 75% Zr and 25% Nd", "family": "dipole layers between amorphous silica and largely crystalline hafnia", "design": {"dopant": "Zr", "codopant": "Nd", "share": 25}, "added_cations_1e14_per_cm2": {"Nd": 1.81, "Zr": 5.44}, "method": "Learned potentials made this structure. NEP89 quenched the two films, and PET-MAD relaxed them, and then, with every mass set to 25 u, melted the middle of the stack at 5000 K, held it at 3200 K for 4.5 ps, cooled it to 1400 K in 9 ps and then to 100 K, and relaxed it. r²SCAN in our DFT code at 500 eV (PAW, Γ point, dipole correction) then relaxed it for up to 12 steps, towards 0.12 eV/Å. Atoms tagged 0 stayed where the potentials put them, and those tagged 2 moved as one body. The undoped stacks' and crystalline oxides' values were calculated beforehand in our DFT code, with the same PAW files. A threshold shift is the vacuum step of a blank, which is the same stack with a layer of HfO₂, less this stack's. The learned potential is poor for open 4f shells, so it melted La in place of Nd, and only the DFT relaxation tells the two apart. There Nd is trivalent, with its 4f electrons held in the core, so their levels are left out of the gap.", "check_against_measurements": "This method missed its check: for six elements, differences between mean shifts were 0.32 V off, where 0.25 was allowed and predicting no change gives 0.44. That supports a large change's direction, and not its size. The other quantities are unchecked. No measured shift was compared for Nd. No measured shift was compared for Zr.", "limits": "There is no silicon channel, gate metal or fixed charge, and the layer was put at the interface by hand. The potentials have no explicit long-range electrostatics. PET-MAD's energies favour large dipoles more than r²SCAN's do, so it probably exaggerates differences between layers. The slab's free faces can set its gap. The melt's height is fixed by an assumed volume for each oxide, which the added thickness mostly repeats.", "note": "This is one small glass. Its step scatters from glass to glass by 0.6 to 1.2 V, depending on the layer, so only the mean of many is a prediction. A state's shares are as our DFT code divides it among the atoms, and another division would give other shares.", "caution": "Some of these results are doubtful; see the notes after them.", "zero_of_the_shifts": "The blank only adds HfO₂ to HfO₂, which should shift nothing, yet its vacuum step lies 0.26 ± 0.05 V from that of the stack with no layer, for an unknown cause. So the zero of these shifts is unsure by about that much, and those from the blank were mostly more negative than the measured ones. This layer's mean shift is negative from the blank and positive from the stack with no layer, so the calculation doesn't show which way it moves a threshold.", "threshold_shift_of_all_cells_V": {"mean": -0.208, "standard_error": 0.073, "cells": 128, "mean_from_the_stack_with_no_layer": 0.056}, "r2SCAN": {"vacuum_step_hafnia_less_silica_eV": -1.866, "slab_gap_eV": 3.713, "highest_filled_state_shares": {"O": 0.95, "Si": 0.05, "Hf": 0.0, "Zr": 0.0, "Nd": 0.0}, "lowest_empty_state_shares": {"O": 0.33, "Si": 0.01, "Hf": 0.04, "Zr": 0.6, "Nd": 0.02}, "threshold_shift_V": 1.118, "largest_force_left_eV_per_angstrom": 0.075, "dopants": {"Nd": {"effective_coordination_number": 4.79, "oxygen_bond_angstrom": 2.364, "share_of_its_oxygens_on_Si": 0.7, "share_of_its_oxygens_on_Hf": 0.4}, "Zr": {"effective_coordination_number": 5.13, "oxygen_bond_angstrom": 2.071, "share_of_its_oxygens_on_Si": 0.54, "share_of_its_oxygens_on_Hf": 0.33}}, "Si_O_Si_bridges": 40, "oxygens_on_one_Si": 17, "O_O_bonds": 0}, "structure_from_the_learned_potentials": {"cell_angstrom": [10.5, 10.5, 29.0], "elements": "O Si Si O Si Si O O O O O O O O Si Si O Si O O Si O Si O O O O O O O O O Si Si Si Si O Si O O O O O O O O O Si Si Si O O Si O Si Si Si O O Si O Si O O O O O O O O Si O O O O Hf O Hf Hf O O Hf O O Hf O O O O O O O O O Hf O O O O Hf Hf O Hf Hf Hf O O Hf O Hf O O Hf Hf Hf O Hf O Hf Hf O Hf O O O O O O O O O O O O Hf O O Hf O O Hf Hf O O Zr O O O Nd O Zr O O O Zr O O Nd Zr Zr O O O O Zr O O", "tags": "00111101010010011110101010000111100000111001111110000100010111100000100121211221211121122222111212121221122221222221121211111112212111122221121211111111111111111111111", "positions_angstrom": [[3.792, 8.636, 7.636], [7.759, 6.128, 5.903], [10.367, 1.322, 9.472], [7.276, 8.694, 11.534], [0.115, 8.716, 8.955], [3.462, 0.025, 11.985], [2.529, 9.743, 5.707], [3.953, 5.262, 9.796], [0.84, 8.974, 7.51], [9.628, 7.399, 8.918], [9.82, 1.981, 8.039], [0.315, 0.647, 6.019], [1.008, 8.349, 10.286], [5.934, 2.507, 5.613], [5.158, 8.145, 8.377], [10.01, 9.152, 16.318], [8.084, 3.97, 12.023], [2.997, 1.422, 9.261], [5.019, 9.907, 12.107], [5.305, 6.587, 7.995], [9.414, 2.71, 15.081], [7.894, 6.068, 7.514], [4.216, 4.118, 10.9], [7.062, 10.428, 5.567], [6.761, 2.836, 9.743], [6.581, 5.103, 5.455], [7.075, 1.338, 7.765], [5.059, 8.904, 5.33], [7.426, 7.683, 5.494], [5.193, 8.434, 9.952], [2.355, 9.586, 12.709], [6.398, 0.332, 10.11], [7.333, 4.077, 10.588], [0.003, 4.905, 6.042], [1.467, 10.311, 6.792], [2.9, 5.617, 5.836], [6.392, 8.9, 7.635], [5.436, 4.038, 5.92], [3.34, 4.482, 12.223], [5.819, 4.501, 11.328], [0.495, 10.192, 15.6], [0.161, 3.307, 5.889], [8.515, 2.015, 5.716], [3.768, 2.719, 10.252], [3.721, 1.201, 13.116], [9.463, 1.635, 10.882], [1.365, 1.843, 9.875], [9.184, 1.031, 12.369], [6.097, 1.511, 9.006], [7.073, 1.446, 6.146], [10.377, 5.223, 7.641], [4.625, 1.343, 8.344], [3.629, 8.592, 6.0], [8.396, 5.016, 9.714], [6.535, 8.962, 5.996], [9.963, 1.967, 6.419], [4.356, 5.309, 8.26], [0.411, 2.871, 15.763], [9.2, 5.596, 5.321], [2.88, 5.748, 13.109], [3.23, 0.22, 10.421], [6.043, 9.467, 10.851], [10.042, 10.202, 9.319], [1.372, 5.433, 5.368], [4.016, 4.548, 5.249], [2.956, 5.472, 7.462], [5.168, 4.098, 7.536], [2.117, 0.875, 7.866], [9.743, 1.939, 13.629], [3.246, 7.139, 5.428], [9.157, 5.873, 8.494], [7.66, 0.584, 12.862], [4.388, 7.37, 23.751], [1.067, 1.107, 19.788], [0.89, 10.184, 23.706], [6.35, 10.192, 19.649], [4.447, 9.036, 20.062], [0.89, 3.564, 22.216], [4.39, 8.816, 22.229], [9.584, 3.811, 18.094], [6.142, 4.979, 21.734], [2.543, 5.057, 19.638], [2.726, 6.794, 16.925], [8.015, 9.104, 20.148], [4.389, 3.564, 22.218], [2.782, 9.221, 17.988], [6.16, 2.798, 13.862], [6.141, 10.229, 21.744], [0.889, 4.93, 23.691], [7.887, 10.184, 23.705], [7.892, 4.931, 23.691], [2.64, 4.978, 21.735], [7.678, 6.055, 19.195], [0.961, 9.017, 20.032], [2.764, 10.487, 19.575], [7.887, 2.126, 23.747], [9.854, 10.001, 12.468], [7.887, 7.371, 23.75], [6.603, 0.706, 17.674], [6.138, 6.226, 23.321], [6.495, 9.61, 16.384], [4.387, 2.124, 23.749], [0.89, 8.818, 22.231], [0.887, 2.582, 18.329], [8.076, 2.323, 18.149], [2.64, 2.449, 21.934], [9.64, 7.703, 21.939], [7.889, 8.817, 22.23], [9.638, 10.23, 21.749], [6.139, 4.77, 19.463], [6.138, 7.703, 21.938], [2.638, 10.23, 21.747], [9.638, 6.225, 23.321], [9.638, 0.982, 23.33], [2.639, 6.226, 23.321], [5.053, 8.113, 16.147], [9.35, 5.133, 19.605], [0.889, 2.126, 23.746], [9.731, 10.376, 19.635], [6.138, 0.979, 23.328], [0.454, 6.197, 19.081], [1.236, 7.798, 18.248], [7.241, 6.741, 13.643], [4.544, 1.0, 19.298], [2.56, 1.412, 17.623], [8.856, 4.255, 14.66], [0.92, 3.775, 20.064], [9.638, 2.451, 21.935], [4.393, 10.182, 23.703], [4.916, 5.785, 18.064], [4.39, 4.93, 23.691], [2.877, 6.977, 19.437], [0.164, 7.621, 16.282], [10.023, 9.17, 17.965], [4.301, 7.784, 18.181], [9.64, 4.978, 21.734], [6.137, 2.45, 21.935], [7.888, 3.565, 22.217], [2.64, 7.704, 21.939], [4.285, 4.061, 20.095], [4.756, 1.847, 17.433], [2.639, 0.981, 23.329], [7.962, 1.05, 19.738], [0.889, 7.37, 23.75], [8.176, 8.827, 13.29], [3.911, 3.038, 16.052], [2.524, 5.202, 14.621], [8.273, 2.116, 16.034], [2.085, 1.28, 15.235], [5.08, 0.578, 15.701], [7.064, 4.541, 13.637], [6.371, 9.285, 14.279], [7.835, 3.643, 20.041], [9.83, 1.265, 18.06], [3.718, 5.028, 16.401], [5.393, 5.391, 15.024], [9.834, 7.656, 13.454], [0.21, 5.888, 14.821], [5.427, 7.284, 14.345], [5.71, 0.927, 13.736], [3.968, 6.943, 13.079], [6.128, 3.27, 18.025], [2.308, 4.173, 17.841], [1.46, 6.459, 12.713], [0.833, 8.414, 12.203], [8.464, 9.193, 15.729], [6.17, 8.761, 18.183]]}, "structure_after_r2SCAN": {"cell_angstrom": [10.5, 10.5, 29.0], "elements": "O Si Si O Si Si O O O O O O O O Si Si O Si O O Si O Si O O O O O O O O O Si Si Si Si O Si O O O O O O O O O Si Si Si O O Si O Si Si Si O O Si O Si O O O O O O O O Si O O O O Hf O Hf Hf O O Hf O O Hf O O O O O O O O O Hf O O O O Hf Hf O Hf Hf Hf O O Hf O Hf O O Hf Hf Hf O Hf O Hf Hf O Hf O O O O O O O O O O O O Hf O O Hf O O Hf Hf O O Zr O O O Nd O Zr O O O Zr O O Nd Zr Zr O O O O Zr O O", "tags": "00111101010010011110101010000111100000111001111110000100010111100000100121211221211121122222111212121221122221222221121211111112212111122221121211111111111111111111111", "positions_angstrom": [[3.792, 8.636, 7.636], [7.759, 6.128, 5.903], [10.441, 1.311, 9.424], [7.416, 8.637, 11.372], [0.15, 8.698, 8.95], [3.632, 0.025, 11.934], [2.529, 9.743, 5.707], [3.952, 5.24, 9.791], [0.84, 8.974, 7.51], [9.644, 7.394, 8.944], [9.82, 1.981, 8.039], [0.315, 0.647, 6.019], [1.153, 8.331, 10.194], [5.934, 2.507, 5.613], [5.158, 8.145, 8.377], [10.366, 8.978, 16.008], [8.187, 3.913, 11.948], [3.044, 1.409, 9.243], [5.161, 9.847, 12.061], [5.305, 6.587, 7.995], [9.79, 2.577, 14.908], [7.894, 6.068, 7.514], [4.316, 4.076, 10.839], [7.062, 10.428, 5.567], [6.8, 2.785, 9.743], [6.581, 5.103, 5.455], [7.075, 1.338, 7.765], [5.059, 8.904, 5.33], [7.426, 7.683, 5.494], [5.207, 8.396, 9.952], [2.545, 9.627, 12.73], [6.436, 0.296, 10.065], [7.384, 4.046, 10.545], [0.003, 4.905, 6.042], [1.467, 10.311, 6.792], [2.9, 5.617, 5.836], [6.392, 8.9, 7.635], [5.436, 4.038, 5.92], [3.483, 4.374, 12.189], [5.9, 4.5, 11.232], [0.844, 9.998, 15.27], [0.161, 3.307, 5.889], [8.515, 2.015, 5.716], [3.84, 2.682, 10.223], [3.959, 1.23, 13.012], [9.537, 1.649, 10.793], [1.435, 1.83, 9.863], [9.397, 0.967, 12.246], [6.103, 1.493, 8.998], [7.073, 1.446, 6.146], [10.377, 5.223, 7.641], [4.625, 1.343, 8.344], [3.629, 8.592, 6.0], [8.424, 4.997, 9.689], [6.535, 8.962, 5.996], [9.963, 1.967, 6.419], [4.356, 5.309, 8.26], [0.8, 2.66, 15.563], [9.2, 5.596, 5.321], [3.084, 5.714, 12.969], [3.313, 0.193, 10.388], [6.142, 9.406, 10.781], [10.102, 10.189, 9.321], [1.372, 5.433, 5.368], [4.016, 4.548, 5.249], [2.956, 5.472, 7.462], [5.168, 4.098, 7.536], [2.117, 0.875, 7.866], [10.057, 1.865, 13.439], [3.246, 7.139, 5.428], [9.157, 5.873, 8.494], [7.9, 0.508, 12.763], [4.8, 7.179, 23.427], [1.451, 0.947, 19.499], [1.303, 9.994, 23.382], [6.75, 10.001, 19.344], [4.858, 8.846, 19.749], [1.302, 3.374, 21.892], [4.803, 8.625, 21.905], [9.966, 3.642, 17.791], [6.554, 4.789, 21.411], [2.944, 4.892, 19.338], [3.099, 6.668, 16.681], [8.422, 8.914, 19.825], [4.801, 3.373, 21.895], [3.166, 9.06, 17.7], [6.456, 2.714, 13.803], [6.554, 10.038, 21.421], [1.301, 4.739, 23.368], [8.3, 9.993, 23.382], [8.304, 4.74, 23.368], [3.052, 4.787, 21.412], [8.078, 5.868, 18.877], [1.361, 8.85, 19.719], [3.133, 10.324, 19.271], [8.299, 1.935, 23.423], [10.072, 9.942, 12.287], [8.299, 7.18, 23.426], [6.973, 0.542, 17.406], [6.551, 6.035, 22.998], [6.849, 9.454, 16.143], [4.8, 1.933, 23.426], [1.302, 8.627, 21.908], [1.259, 2.422, 18.028], [8.454, 2.148, 17.898], [3.053, 2.259, 21.61], [10.052, 7.512, 21.616], [8.302, 8.626, 21.906], [10.051, 10.039, 21.426], [6.534, 4.598, 19.146], [6.551, 7.512, 21.615], [3.051, 10.04, 21.423], [10.051, 6.034, 22.998], [10.05, 0.792, 23.007], [3.051, 6.035, 22.998], [5.356, 8.004, 15.894], [9.754, 4.96, 19.292], [1.302, 1.935, 23.422], [10.127, 10.196, 19.325], [6.551, 0.788, 23.004], [0.842, 6.03, 18.77], [1.624, 7.626, 17.93], [7.53, 6.658, 13.494], [4.922, 0.824, 19.022], [2.932, 1.241, 17.345], [9.219, 4.139, 14.555], [1.31, 3.612, 19.754], [10.051, 2.26, 21.612], [4.806, 9.991, 23.379], [5.279, 5.615, 17.782], [4.803, 4.739, 23.368], [3.252, 6.811, 19.163], [0.51, 7.446, 15.974], [10.417, 9.012, 17.648], [4.679, 7.619, 17.913], [10.052, 4.787, 21.41], [6.55, 2.26, 21.611], [8.3, 3.374, 21.893], [3.052, 7.513, 21.615], [4.687, 3.861, 19.774], [5.108, 1.715, 17.181], [3.052, 0.79, 23.005], [8.345, 0.866, 19.467], [1.302, 7.18, 23.426], [8.42, 8.74, 13.084], [4.26, 2.898, 15.789], [2.705, 5.183, 14.474], [8.635, 1.939, 15.803], [2.44, 1.09, 15.02], [5.36, 0.422, 15.508], [7.354, 4.466, 13.644], [6.642, 9.193, 14.068], [8.234, 3.463, 19.728], [10.205, 1.096, 17.788], [4.014, 4.878, 16.132], [5.644, 5.318, 14.767], [10.068, 7.571, 13.235], [0.422, 5.792, 14.483], [5.683, 7.23, 14.088], [5.968, 0.877, 13.597], [4.176, 6.893, 12.878], [6.527, 3.116, 17.715], [2.672, 4.006, 17.554], [1.683, 6.417, 12.526], [1.079, 8.402, 12.109], [8.806, 9.045, 15.452], [6.588, 8.556, 17.895]]}, "notes_on_the_results": {"known_limit": "Where our DFT code holds a lanthanide's 4f shell in the core, it uses pslibrary's PAW files with an added f projector. That projector was set by agreement with VASP, so a repeat in VASP isn't wholly independent. "}, "run_times": ["melt and quench of 2 cells with the learned potential PET-MAD, 64 runs (167 atoms): 2,151 to 5,577 s each on 4 vCPUs (AMD EPYC, Intel Xeon).", "r²SCAN relaxation in our DFT code, 128 runs (167 atoms): 138 to 775 s each on 16 vCPUs (AMD EPYC, Intel Xeon).", "HSE06 single point in our DFT code, 4 runs (167 atoms): 468 to 963 s each on 16 vCPUs (AMD EPYC, Intel Xeon)."]}